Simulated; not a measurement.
{"material": "Pt(111) on ZnTiO₃(10−14) (ilmenite structure)", "family": "metal films on oxides and halides", "design": {"metal": "Pt(111)", "substrate": "ZnTiO3(10-14)"}, "interface": "Pt(111) on ZnTiO₃(10−14) (ilmenite structure)", "metal_structure": "fcc", "model": "A clean film on a clean face, at 0 K. It is strained to a common cell with at least six of its atoms to a layer, and never to a smaller one or a multiple of that, even where the two lattices match, so it usually meets the face at many different sites. The work of adhesion is the work to part them, or twice the metal's surface energy if that is less. The contact angle follows from it by the Young–Dupré equation.", "method": "r²SCAN+rVV10 with PAW at 450 eV, in the DFT code. The learned potential PET-MAD searched for the face's reconstruction and the film's placing, and DFT relaxed the lowest that it found, with the ceramic's lower half held and the film's outer layers rigid. There is no dipole correction. Each material's crystal and surface energy, and an insulator's band edges, were calculated once beforehand, and aren't among this design's timed runs.", "check_against_measurements": {"summary": "The work of adhesion was compared with published wetting, mostly read at second hand (Harding 1970, Ogino 1973, Li 1992, Gladkikh 2015, and others). Nearly all is of liquid drops, whose works were divided by 0.78, the median ratio of the liquids' measured tensions to the calculated surface energies. On 46 pairs, changes were 0.73 J/m² off, against 0.84 for predicting none, but changes of substrate alone were no better than predicting none, and Fe, Co and Ni on silica came out about 1 J/m² too low. So the least change is supported only for a change of metal. A single contact angle, fitted to all pairs, does better, at 0.60. Pairs that reacted in the laboratory were left out, though some are allowed here, such as Ti on MgO. The angle was not scored, and the height and the barrier are unchecked. Three pairs that were found later, on Y₂O₃ and BaTiO₃, were missed by 0.4 to 0.6 J/m², and leave those figures nearly as they are. Only 16 of the listed crystals were compared, so the rest are unchecked, as are films of Sb, Bi and compounds.", "properties": {"work of adhesion": {"bar": "missed, with an error in a change of 0.73 J/m² where at most 0.45 was allowed, and 73% of signs right where 80% were needed", "least_change_taken_as_resolved": "0.8 J/m²"}}, "failed": {"a work of adhesion's change between two substrates": "an error in a change of 0.68 J/m², against a bar of 0.45 and 0.60 for predicting no change"}}, "warnings": ["There is no Hubbard U, and no spin unless the metal is a magnet, so electrons that pass to the oxide's cations are poorly described."], "work_of_adhesion_J_per_m2": 1.21, "work_to_part_J_per_m2": 1.21, "work_to_part_before_sides_relax_J_per_m2": 2.04, "work_to_part_by_PET_MAD_J_per_m2": 0.69, "given_back_as_sides_relax_J_per_m2": {"film": 0.12, "ceramic": 0.71}, "contact_angle_degrees": 115, "metal_surface_energy_J_per_m2": 2.1, "ceramic_surface_energy_mean_of_both_faces_J_per_m2": 1.14, "first_layer_above_highest_ceramic_atom_angstrom": 1.68, "first_layer_to_nearest_ceramic_atom": {"Pt–O": {"least_angstrom": 2.01, "mean_angstrom": 2.57, "film_atoms": 11, "film_atoms_near_the_least": 5, "near_means_within_angstrom": 0.35}, "Pt–Ti": {"least_angstrom": 2.78, "mean_angstrom": 3.49, "film_atoms": 11, "film_atoms_near_the_least": 2, "near_means_within_angstrom": 0.35}, "Pt–Zn": {"least_angstrom": 2.62, "mean_angstrom": 3.2, "film_atoms": 11, "film_atoms_near_the_least": 5, "near_means_within_angstrom": 0.35}}, "in_the_top_angstrom_of_a_cell_of_the_bare_face": "3 O and 1 Ti", "area_angstrom2": 75.3, "film_principal_strains": [0.0397, -0.0135], "angle_as_laid_between_film_shortest_in_plane_bond_and_face_shortest_repeat_degrees": 13.8, "k_mesh": [4, 3, 1], "electron_barrier_with_HSE06_edges_eV": 2.16, "ceramic_HSE06_gap_on_its_mesh_eV": 4.86, "barrier_range_over_the_middle_atoms_eV": 0.24, "barrier_definition": "The bulk's HSE06 conduction edge, lined up on the electrostatic potential at the slab's middle atoms, less the slab's r²SCAN+rVV10 Fermi level. The range is the span of those atoms' line-ups. That span is between single sites of a thin, relaxed slab, and isn't the mean's error. In 173 test designs the innermost atoms alone moved the mean by at most about 0.25 eV.", "bulk_HSE06_and_r2SCAN_edges_seconds_on_16_CPUs": 42, "crystals": ["ZnTiO₃ is indexed in R-3, with a = 5.060 Å, c = 13.821 Å, as DFT relaxed it. It started from the Materials Project's entry mp-14142, which PET-MAD relaxed first."], "structure_relaxed_by_PET_MAD": {"cell_angstrom": [[-6.152, -4.184, 0.0], [5.69, -8.368, 0.0], [0.0, 0.0, 29.967]], "elements": ["O", "O", "O", "O", "O", "O", "Ti", "Ti", "Zn", "Zn", "Zn", "Zn", "Ti", "Ti", "O", "O", "O", "O", "O", "O", "O", "O", "O", "O", "O", "O", "Ti", "Ti", "Zn", "Zn", "Zn", "Zn", "Ti", "Ti", "O", "O", "O", "O", "O", "O", "O", "O", "O", "O", "O", "O", "Ti", "Ti", "Zn", "Zn", "Zn", "Zn", "Ti", "Ti", "O", "O", "O", "O", "O", "O", "O", "O", "O", "O", "O", "O", "Ti", "Ti", "Zn", "Zn", "Zn", "Zn", "Ti", "Ti", "O", "O", "O", "O", "O", "O", "Pt", "Pt", "Pt", "Pt", "Pt", "Pt", "Pt", "Pt", "Pt", "Pt", "Pt", "Pt", "Pt", "Pt", "Pt", "Pt", "Pt", "Pt", "Pt", "Pt", "Pt", "Pt", "Pt", "Pt", "Pt", "Pt", "Pt", "Pt", "Pt", "Pt", "Pt", "Pt", "Pt", "Pt", "Pt", "Pt", "Pt", "Pt", "Pt", "Pt", "Pt", "Pt", "Pt", "Pt"], "positions_angstrom": [[-3.957, -4.591, 5.5], [-1.112, -8.775, 5.5], [-0.514, -1.215, 6.198], [2.331, -5.399, 6.198], [-1.511, -6.246, 6.19], [1.334, -10.43, 6.19], [-2.61, -8.197, 6.454], [-5.455, -4.013, 6.454], [0.375, -6.016, 6.655], [-2.47, -1.832, 6.655], [0.262, -2.823, 7.048], [3.107, -7.007, 7.048], [-2.854, -5.19, 6.8], [-0.009, -9.374, 6.8], [-3.925, -6.884, 7.012], [-1.08, -11.068, 7.012], [-1.778, -3.585, 7.207], [1.068, -7.768, 7.207], [-4.551, -4.4, 7.992], [-1.706, -8.584, 7.992], [0.366, -4.707, 8.17], [3.211, -8.891, 8.17], [-2.322, -5.554, 8.869], [0.523, -9.738, 8.869], [-0.21, -2.211, 8.982], [2.635, -6.394, 8.982], [-1.335, -4.007, 9.166], [1.51, -8.191, 9.166], [-4.381, -6.072, 9.307], [-1.536, -10.256, 9.307], [-1.666, -7.312, 9.562], [-4.511, -3.128, 9.562], [1.358, -5.218, 9.673], [-1.487, -1.034, 9.673], [-2.563, -2.799, 9.889], [0.282, -6.983, 9.889], [2.386, -3.672, 9.955], [5.231, -7.856, 9.955], [-0.287, -4.438, 10.688], [2.558, -8.621, 10.688], [-4.405, -4.85, 10.941], [-1.556, -9.048, 10.926], [-0.905, -1.457, 11.62], [1.928, -5.65, 11.622], [-2.135, -6.519, 11.702], [0.69, -10.707, 11.675], [-3.196, -8.281, 11.929], [-0.338, -12.475, 11.964], [-0.182, -6.211, 11.97], [2.655, -10.428, 11.926], [-0.226, -3.208, 12.299], [2.592, -7.411, 12.279], [-3.433, -5.39, 12.451], [-0.586, -9.58, 12.424], [1.705, -2.919, 12.581], [4.53, -7.122, 12.683], [-2.391, -3.79, 12.709], [0.428, -7.99, 12.721], [-5.045, -4.542, 13.493], [-2.201, -8.789, 13.458], [-0.159, -4.982, 13.573], [2.687, -9.175, 13.504], [-2.864, -5.726, 14.395], [-0.015, -10.004, 14.412], [-0.676, -2.43, 14.402], [2.078, -6.625, 14.432], [-1.776, -4.202, 14.561], [0.939, -8.369, 14.604], [1.125, -2.004, 15.199], [4.043, -6.334, 14.882], [-2.283, -7.522, 15.035], [0.689, -11.717, 15.204], [0.906, -5.342, 15.078], [3.659, -9.616, 14.967], [-2.947, -2.959, 15.457], [-0.331, -7.346, 15.457], [1.91, -3.852, 15.215], [4.751, -8.166, 15.494], [-0.738, -4.76, 15.998], [2.126, -8.832, 15.934], [-3.4, -7.477, 17.656], [-7.855, -9.435, 17.749], [-6.086, -6.95, 17.764], [-2.372, -10.048, 17.508], [-0.694, -7.839, 17.644], [-5.037, -9.704, 17.851], [-1.377, -12.68, 17.622], [0.302, -10.49, 17.725], [-4.087, -12.296, 17.808], [1.259, -13.217, 17.416], [-3.153, -15.253, 17.696], [-4.84, -8.062, 20.028], [-3.125, -5.802, 19.888], [-7.564, -7.702, 19.98], [-3.827, -10.801, 19.977], [-2.113, -8.47, 19.921], [-6.568, -10.386, 20.02], [-2.842, -13.464, 19.939], [-1.148, -11.126, 19.966], [-5.572, -13.047, 19.984], [-0.148, -13.742, 19.941], [1.562, -11.542, 19.962], [-6.319, -8.742, 22.201], [-4.599, -6.46, 22.201], [-2.879, -4.178, 22.201], [-5.326, -11.404, 22.201], [-3.606, -9.122, 22.201], [-1.886, -6.84, 22.201], [-4.334, -14.067, 22.201], [-2.614, -11.785, 22.201], [-0.894, -9.502, 22.201], [-1.621, -14.447, 22.201], [0.099, -12.165, 22.201], [-3.364, -7.474, 24.468], [-7.796, -9.376, 24.468], [-6.076, -7.094, 24.468], [-2.371, -10.136, 24.468], [-0.651, -7.854, 24.468], [-5.084, -9.756, 24.468], [-1.379, -12.799, 24.468], [0.341, -10.517, 24.468], [-4.091, -12.418, 24.468], [1.334, -13.179, 24.468], [-3.099, -15.081, 24.468]]}, "structure_relaxed_by_DFT": {"cell_angstrom": [[-6.152, -4.184, 0.0], [5.69, -8.368, 0.0], [0.0, 0.0, 29.967]], "elements": ["O", "O", "O", "O", "O", "O", "Ti", "Ti", "Zn", "Zn", "Zn", "Zn", "Ti", "Ti", "O", "O", "O", "O", "O", "O", "O", "O", "O", "O", "O", "O", "Ti", "Ti", "Zn", "Zn", "Zn", "Zn", "Ti", "Ti", "O", "O", "O", "O", "O", "O", "O", "O", "O", "O", "O", "O", "Ti", "Ti", "Zn", "Zn", "Zn", "Zn", "Ti", "Ti", "O", "O", "O", "O", "O", "O", "O", "O", "O", "O", "O", "O", "Ti", "Ti", "Zn", "Zn", "Zn", "Zn", "Ti", "Ti", "O", "O", "O", "O", "O", "O", "Pt", "Pt", "Pt", "Pt", "Pt", "Pt", "Pt", "Pt", "Pt", "Pt", "Pt", "Pt", "Pt", "Pt", "Pt", "Pt", "Pt", "Pt", "Pt", "Pt", "Pt", "Pt", "Pt", "Pt", "Pt", "Pt", "Pt", "Pt", "Pt", "Pt", "Pt", "Pt", "Pt", "Pt", "Pt", "Pt", "Pt", "Pt", "Pt", "Pt", "Pt", "Pt", "Pt", "Pt"], "positions_angstrom": [[-3.957, -4.591, 5.5], [-1.112, -8.775, 5.5], [-0.514, -1.215, 6.198], [2.331, -5.399, 6.198], [-1.511, -6.246, 6.19], [1.334, -10.43, 6.19], [-2.61, -8.197, 6.454], [-5.455, -4.013, 6.454], [0.375, -6.016, 6.655], [-2.47, -1.832, 6.655], [0.262, -2.823, 7.048], [3.107, -7.007, 7.048], [-2.854, -5.19, 6.8], [-0.009, -9.374, 6.8], [-3.925, -6.884, 7.012], [-1.08, -11.068, 7.012], [-1.778, -3.585, 7.207], [1.068, -7.768, 7.207], [-4.551, -4.4, 7.992], [-1.706, -8.584, 7.992], [0.366, -4.707, 8.17], [3.211, -8.891, 8.17], [-2.322, -5.554, 8.869], [0.523, -9.738, 8.869], [-0.21, -2.211, 8.982], [2.635, -6.394, 8.982], [-1.335, -4.007, 9.166], [1.51, -8.191, 9.166], [-4.381, -6.072, 9.307], [-1.536, -10.256, 9.307], [-1.666, -7.312, 9.562], [-4.511, -3.128, 9.562], [1.358, -5.218, 9.673], [-1.487, -1.034, 9.673], [-2.563, -2.799, 9.889], [0.282, -6.983, 9.889], [2.386, -3.672, 9.955], [5.231, -7.856, 9.955], [-0.287, -4.438, 10.688], [2.558, -8.621, 10.688], [-4.401, -4.844, 10.929], [-1.56, -9.045, 10.922], [-0.904, -1.456, 11.605], [1.924, -5.648, 11.611], [-2.132, -6.522, 11.68], [0.687, -10.708, 11.661], [-3.195, -8.284, 11.929], [-0.338, -12.475, 11.96], [-0.184, -6.211, 11.966], [2.649, -10.427, 11.916], [-0.222, -3.2, 12.302], [2.594, -7.402, 12.288], [-3.423, -5.393, 12.435], [-0.588, -9.588, 12.425], [1.712, -2.908, 12.571], [4.537, -7.12, 12.664], [-2.384, -3.785, 12.691], [0.42, -7.988, 12.71], [-5.038, -4.54, 13.481], [-2.21, -8.79, 13.452], [-0.155, -4.97, 13.547], [2.681, -9.17, 13.471], [-2.852, -5.721, 14.368], [-0.018, -9.986, 14.402], [-0.666, -2.421, 14.37], [2.079, -6.622, 14.391], [-1.787, -4.181, 14.541], [0.933, -8.346, 14.588], [1.147, -1.971, 15.163], [4.031, -6.31, 14.939], [-2.289, -7.515, 15.033], [0.662, -11.707, 15.204], [0.902, -5.331, 15.051], [3.658, -9.61, 14.926], [-2.949, -2.946, 15.406], [-0.341, -7.314, 15.418], [1.903, -3.834, 15.203], [4.741, -8.165, 15.434], [-0.728, -4.73, 15.964], [2.132, -8.827, 15.894], [-3.388, -7.466, 17.616], [-7.866, -9.42, 17.7], [-6.072, -6.95, 17.744], [-2.335, -10.025, 17.506], [-0.648, -7.815, 17.634], [-5.018, -9.692, 17.812], [-1.366, -12.68, 17.566], [0.335, -10.496, 17.702], [-4.046, -12.265, 17.761], [1.262, -13.191, 17.383], [-3.133, -15.226, 17.647], [-4.834, -8.055, 19.957], [-3.127, -5.8, 19.832], [-7.541, -7.731, 19.914], [-3.818, -10.798, 19.921], [-2.132, -8.48, 19.882], [-6.564, -10.401, 19.946], [-2.844, -13.489, 19.867], [-1.167, -11.144, 19.897], [-5.581, -13.055, 19.911], [-0.14, -13.73, 19.883], [1.568, -11.558, 19.886], [-6.327, -8.757, 22.109], [-4.607, -6.475, 22.109], [-2.887, -4.193, 22.109], [-5.334, -11.42, 22.109], [-3.614, -9.138, 22.109], [-1.894, -6.856, 22.109], [-4.342, -14.082, 22.109], [-2.622, -11.8, 22.109], [-0.902, -9.518, 22.109], [-1.629, -14.463, 22.109], [0.091, -12.181, 22.109], [-3.372, -7.49, 24.376], [-7.804, -9.391, 24.376], [-6.085, -7.109, 24.376], [-2.379, -10.152, 24.376], [-0.66, -7.87, 24.376], [-5.092, -9.772, 24.376], [-1.387, -12.814, 24.376], [0.333, -10.532, 24.376], [-4.099, -12.434, 24.376], [1.326, -13.195, 24.376], [-3.107, -15.097, 24.376]]}, "run_times": ["search of a film's placings with PET-MAD (124 atoms): 149 s on 16 vCPUs (AMD EPYC).", "r²SCAN+rVV10 relaxation of a slab, 5 runs (44 to 124 atoms): 61 to 638 s each on 16 vCPUs (AMD EPYC, Intel Xeon).", "r²SCAN+rVV10 levels of a slab (124 atoms): 170 s on 16 vCPUs (AMD EPYC)."]}